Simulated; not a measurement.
{"formula": "CaMg5Bi4", "space_group": "P-3m1", "property": "Seebeck coefficient against doping and temperature", "of": {"carriers": "holes"}, "method": {"name": "Boltzmann equation at a constant relaxation time, on HSE06's bands with spin–orbit coupling, as our own script fitted them to its levels and r²SCAN's", "program": "The DFT code and BoltzTraP2 26.3.1", "known_error": "In our tests on five undoped semimetals at 300 K, it had the wrong sign in two, and missed the measured coefficients by 8 to 79 μV/K, while it gave another, Fe₂VAl, a false gap of about 1 eV. In later tests with the DFT code on ScAs and WSi₂, whose bands overlap by over 1 eV, it had the right signs, and missed their small coefficients by up to 7 μV/K. In our tests on 16 doped crystals with gaps under 1 eV in r²SCAN, it missed 66 measured coefficients by 20 μV/K in the median, and nine in ten by under 70. Our checks add no k-points between the lines that a note describes, so a value can occasionally be off by several times what they show, above all where many bands cross near an edge, as in a supercell."}, "notes": ["Each mass is that of one parabolic band with as many holes and the same conductivity or Seebeck coefficient. Those are of the holes alone, and count the undoped crystal's own among them.", "The values without an axis are for grains of all orientations side by side.", "While one sign of carrier conducts, the coefficient depends on how the relaxation time changes with energy, and not on its length. The second set of values has scattering in proportion to the density of states, which in doped crystals missed measurements by more, nearly always falling short, and sometimes had the wrong sign. Among undoped semimetals it had the measured sign in CoSi, NbP, NbAs, TaAs and ScAs, but on r²SCAN's bands not in Fe₂VAl.", "Doping only moves the Fermi level in the static crystal's bands, which is crude at 10²¹ per cm³. Phonon drag and polarons are left out, and whether the crystal can be so doped or so heated isn't calculated.", "The remaining notes are on the crystal's structure and ground state.", "Without spin–orbit coupling, the gap in r²SCAN+rVV10 of a compound of Pb, Bi or Po can be far wider than the real one, as it is in PbTe and Bi₂Te₃.", "With spin–orbit coupling a gap in r²SCAN+rVV10 is usually too narrow, so it needn't be nearer the real one than the gap without."], "caution": "Some of these results are doubtful; see the notes after them.", "structure": {"cell": {"a": 4.69, "c": 15.036}, "sites": [["Ca", "1a", 0, 0, 0], ["Mg", "1b", 0, 0, 0.5], ["Mg", "2d", "1/3", "2/3", 0.1919], ["Mg", "2d", "1/3", "2/3", 0.6795], ["Bi", "2d", "1/3", "2/3", 0.3911], ["Bi", "2d", "1/3", "2/3", 0.8766]], "relaxed_in": "r²SCAN+rVV10", "starting_structure": "a calculated one, made by putting other elements into a structure from the Materials Project or the Crystallography Open Database and relaxing it with the learned potential PET-OMat"}, "values": {"net_doping_per_cm3": [1e+18, 1e+19, 1e+20, 1e+21], "seebeck_coefficient_microvolt_per_K": {"300 K": [-56, -12, 56, null], "600 K": [-71, -54, 70, null], "900 K": [-72, -63, 32, null]}, "seebeck_coefficient_with_scattering_by_density_of_states_microvolt_per_K": {"300 K": [35, 37, 16, null], "600 K": [7, 13, 32, null], "900 K": [-12, -8, 25, null]}, "seebeck_coefficient_by_axis_microvolt_per_K": {"a": {"300 K": [-163, -111, 77, null], "600 K": [-146, -130, 68, null], "900 K": [-130, -121, -4, null]}, "c": {"300 K": [54, 63, 38, null], "600 K": [60, 65, 71, null], "900 K": [67, 70, 84, null]}}, "conductivity_over_relaxation_time_1e18_per_ohm_m_s": {"300 K": [2.8, 2.7, 6.8, null], "600 K": [5.9, 5.8, 7.4, null], "900 K": [9.7, 9.5, 9.7, null]}, "conductivity_over_relaxation_time_by_axis_1e18_per_ohm_m_s": {"a": {"300 K": [2.1, 1.8, 4.5, null], "600 K": [5.7, 5.3, 5.5, null], "900 K": [10, 9.9, 8.6, null]}, "c": {"300 K": [4.1, 4.7, 11, null], "600 K": [6.5, 6.7, 11, null], "900 K": [8.6, 8.8, 12, null]}}, "undoped_seebeck_coefficient_microvolt_per_K": {"300 K": -60, "600 K": -73, "900 K": -73}, "undoped_seebeck_coefficient_with_scattering_by_density_of_states_microvolt_per_K": {"300 K": 34, "600 K": 7, "900 K": -13}, "undoped_seebeck_coefficient_by_axis_microvolt_per_K": {"a": {"300 K": -167, "600 K": -148, "900 K": -131}, "c": {"300 K": 53, "600 K": 60, "900 K": 66}}, "undoped_conductivity_over_relaxation_time_1e18_per_ohm_m_s": {"300 K": 2.8, "600 K": 5.9, "900 K": 9.7}, "undoped_conductivity_over_relaxation_time_by_axis_1e18_per_ohm_m_s": {"a": {"300 K": 2.2, "600 K": 5.7, "900 K": 10}, "c": {"300 K": 4.1, "600 K": 6.4, "900 K": 8.6}}, "undoped_carriers_of_each_sign_per_cm3": {"300 K": 1.3e+19, "600 K": 3.4e+19, "900 K": 6.3e+19}, "fermi_level_below_the_valence_band_top_eV": {"300 K": [0.07, 0.08, 0.2, null], "600 K": [0.09, 0.1, 0.19, null], "900 K": [0.1, 0.11, 0.18, null]}, "conductivity_mass_in_electron_masses": {"300 K": [0.24, 0.26, 0.41, null], "600 K": [0.35, 0.36, 0.43, null], "900 K": [0.43, 0.43, 0.47, null]}, "seebeck_mass_in_electron_masses": {"300 K": [0.28, 0.29, 0.41, null], "600 K": [0.36, 0.37, 0.43, null], "900 K": [0.43, 0.43, 0.47, null]}, "highest_power_factor_over_relaxation_time_1e10_W_per_m_K2_s": {"300 K": 2.3, "600 K": 7.1, "900 K": 13}, "doping_at_that_power_factor_per_cm3": {"300 K": 2e+20, "600 K": 3e+20, "900 K": 5e+20}, "seebeck_coefficient_at_that_power_factor_microvolt_per_K": {"300 K": 48, "600 K": 68, "900 K": 73}, "overlap_of_these_bands_eV": 0.05}, "ground_state": {"method": "r²SCAN+rVV10", "program": "dft", "energy_above_hull_meV_per_atom": 1, "magnetic_order": "none"}, "notes_on_the_results": {"notes": ["The bands are r²SCAN's, corrected by a fit to HSE06's own levels at 37 k-points. Near the edges the fit misses a point that is left out of it by about 6 meV, on average.", "The bands have an overlap of 0.05 eV, against a gap of 0.02 eV in r²SCAN with spin–orbit coupling. A narrow gap or an overlap can change much with the method, and these results with it.", "The sums count the calculated bands' states within 1.2 eV of the band edges, with BoltzTraP2's limit on the Fermi function's argument (fd._FD_XMAX) set to 60. For the second set, our script finds the mean squared velocity at each energy in bins of 0.005 meV, on up to eight randomly shifted k-meshes.", "BoltzTraP2 interpolated the bands from 426 k-points that symmetry leaves distinct, and misses further points near the edges by about 1 meV. The crystal's lattice planes lie up to 15.0 Å apart, so each k-point near a band edge was put on a line of 12 across the zone, at right angles to those planes. As a check, the sums were repeated with lines of half as many, and with a Fourier series that is smoother from one line to the next, and on a coarser mesh of the interpolated bands, each time with other random shifts. That changes the given tables of Seebeck coefficients and conductivities by 5% or less, with a coefficient's size taken as at least 86 μV/K and at most 500.", "The undoped crystal's own electrons and holes change the coefficient by 10 μV/K or more up to 10¹⁹ per cm³ at 300 K, up to 10²⁰ at 600 K and up to 10²⁰ at 900 K, and the second set's often at heavier doping and lower temperature too. Those values, of which some even have their sign reversed, hang on the overlap, and on giving electrons and holes the same relaxation time.", "The undoped values hang on the overlap, and the coefficient above all on the assumption that electrons and holes have the same relaxation time. At 300 and 600 K the two sets disagree even in its sign, so the bands alone don't settle it.", "A null Seebeck coefficient at one doping is where the Fermi level would lie over 0.5 eV beyond the overlap, which wasn't calculated.", "The highest power factor is sought among the dopings of 10¹⁷ to 10²¹ per cm³ that give the coefficient the carriers' own sign, and leave the Fermi level within 0.5 eV of the overlap. At 300, 600 and 900 K its coefficient is under 100 μV/K in size, so the carriers' own conduction of heat would leave a poor thermoelectric."]}, "run_times": {"this_property": ["r²SCAN single point, 2 runs (10 atoms): 7 s (36 k-points) and 12 s (192 k-points) on 4 vCPUs (AMD EPYC).", "r²SCAN single point with band energies (10 atoms, 98 k-points, bands at 70 k-points): 10 s on 16 vCPUs (AMD EPYC).", "r²SCAN single point with band energies, 3 runs (10 atoms, 98 k-points): from 9 s (bands at 5 k-points) to 12 s (bands at 21 k-points) on 4 vCPUs (AMD EPYC), summing to 33 s.", "r²SCAN+SOC single point with band energies, 6 runs (10 atoms, 72 k-points): from 9 s (bands at 4 k-points) to 48 s (bands at 108 k-points) on 16 vCPUs (Intel Xeon), summing to 2.3 min.", "Gaussian-process model of a hybrid's correction to the bands, 3 runs: 1 s each on 4 vCPUs (Intel Xeon), summing to 3 s.", "HSE06+SOC single point with band energies, 4 runs (10 atoms, 36 k-points, light settings): from 1.9 min (bands at 9 k-points) to 2.3 min (bands at 6 k-points) on 32 vCPUs (Intel Xeon), summing to 8.2 min.", "r²SCAN+SOC single point with band energies, 2 runs (10 atoms, 72 k-points): 74 s (bands at 113 k-points) and 82 s (bands at 114 k-points) on 16 vCPUs (Intel Xeon).", "BoltzTraP2, band interpolation and Boltzmann transport, 4 runs (10 atoms, 8 bands): from 22 s to 45 s (both of those: 426 irreducible k-points) on 4 vCPUs (Intel Xeon), summing to 2.2 min.", "Together these used 5.9 vCPU-hours."]}}